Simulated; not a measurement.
{"material": "Na2PdH2", "space_group": "I4/mmm (139)", "method": "Plane-wave PAW DFT in our DFT code, on a perfect, fully ordered crystal, which may really be disordered, or stable only at another pressure or temperature. The main method, r²SCAN, relaxed it at 0 K within its space group, and searched its primitive cell for a lower electronic or magnetic state. Its Fermi surface is in r²SCAN, PBEsol, LAK (the meta-GGA of Lebeda, Aschebrock and Kümmel), HSE06 and r²SCAN with spin–orbit coupling, all from that structure and any moments, with no further search. Spin–orbit coupling is left out unless it's named. The interpolated bands were cut into sheets at a row of energies, for a thermal mean at 295 K, and Chambers's formula was summed over the electrons' semiclassical orbits on them, without magnetic breakdown. Except in any section on phonons, the scattering isn't calculated. Every state is assumed to have either the same mean free path λ or the same relaxation time, whose size then cancels from the weak-field Hall coefficient. The Hall tensors for assumed scattering in r²SCAN, PBEsol, LAK, HSE06 and r²SCAN with spin–orbit coupling, at 295 and 0 K, and any bands' parts of them, come instead from further runs, in which our own code summed the weak-field limit of Chambers's formula over the sheets' triangles, with no orbits. Those sheets were cut at the usual accuracy.", "definitions": "The Hall tensor R is that of E = (R B) × J, and is negative for electrons. Its mean is a third of its trace. The Hall density is 1/|eR|, from that mean, and counts the carriers only for a single round pocket. ρλ is the resistivity times an equal path, and its mean is that of the mean conductivity. The Hall mobility is the size of the mean R over the mean resistivity, so in an anisotropic metal it mixes directions. It's left out where the anisotropy is extreme, or puts it above the mobility for every choice of axes. The ballistic conductance is per area of the named plane. x lies along a, y in the plane of a and b, and z at right angles to both.", "tests": "Our tests, as shares of a Hall tensor's largest component (or of 0.5e-10 m³/C, if that is more), for assumed scattering: in the main method, finer meshes and sheets moved about 4,000 metals' tensors at 0 K by a median 0.3%, about one in 100 by over 10%, and the worst by 56%. Our own sum over the triangles stands in for the orbits where the usual sheets failed, where ρλ differs over tenfold between directions, or where the tensors at 0 and 295 K lie very far apart. In PBEsol, VASP with BoltzTraP2 repeated 131 cells of up to 8 atoms within a median 2.5% for equal paths and 5% for equal times, though a tenth were over about 20% off, and the worst 73%. The finer settings moved the mean transverse magnetoresistance at 100 T nm by a median 0.3% of itself and up to 20%, where it's over 0.001%. HSE06's k-mesh is twice as coarse as the others', and neither it nor the phonons' meshes were tested.", "lab_check": "Our Hall coefficients missed their lab check, which was fixed beforehand for equal paths. In 15 nonmagnetic compounds at room temperature, two of them silicides and none an aluminide, the main method's differed from the measured ones by a median 59%, with one sign wrong, and 5 of 14 elements' signs were wrong too. For equal times the compounds' differed by 57%, with no sign wrong. With the phonons' own scattering they differed by 39%, with no sign wrong, in the 14 that gave a value. Most of the measurements are of films or were read off figures, and three doubtful ones were left out. Other studies of three of our worst misses, which we looked for only afterwards, differ from those used by up to tenfold and lie nearer to ours, so these figures may overstate our errors up to twofold.", "series": ["Crystals in I4/mmm with 2 H, 1 Pd and 2 X in the primitive cell: Hall coefficients"], "doubts": ["Some of these results are doubtful; see the notes after them."], "with_the_phonons'_scattering": "Its phonons weren't calculated, so its stability is unchecked too.", "Hall_coefficient_at_295_K_for_assumed_scattering_1e-10_m3_C": {"r²SCAN": {"equal_mean_free_paths": {"field along a": -125.0, "field along c": -17.8, "mean": -89.1}, "equal_relaxation_times": {"field along a": -99.5, "field along c": -12.8, "mean": -70.6}}, "PBEsol": {"equal_mean_free_paths": {"field along a": -32.2, "field along c": -12.0, "mean": -25.5}, "equal_relaxation_times": {"field along a": -29.3, "field along c": -9.89, "mean": -22.8}}, "LAK": {"equal_mean_free_paths": {"field along a": -250.0, "field along c": -8.03, "mean": -169.0}, "equal_relaxation_times": {"field along a": -210.0, "field along c": -26.5, "mean": -149.0}}, "HSE06": {"equal_mean_free_paths": {"field along a": -202.0, "field along c": -13.3, "mean": -139.0}, "equal_relaxation_times": {"field along a": -157.0, "field along c": -7.23, "mean": -107.0}}, "r²SCAN with spin–orbit coupling": {"equal_mean_free_paths": {"field along a": -115.0, "field along c": -18.1, "mean": -82.8}, "equal_relaxation_times": {"field along a": -93.8, "field along c": -12.9, "mean": -66.8}}}, "its_mean_for_equal_paths": {"sign": "All 5 methods with a value have it negative, though they share that assumption.", "range_across_methods_1e-10_m3_C": 144.0, "as_percent_of_their_mean_size": 140.0}, "from_that_mean": {"r²SCAN": {"sign": "as of electrons", "Hall_density_1e22_per_cm3": 0.07, "Hall_density_per_atom": 0.00986, "Hall_mobility_for_each_nm_of_path_cm2_V_s": 10.7}, "PBEsol": {"sign": "as of electrons", "Hall_density_1e22_per_cm3": 0.245, "Hall_density_per_atom": 0.0345, "Hall_mobility_for_each_nm_of_path_cm2_V_s": 4.78}, "LAK": {"sign": "as of electrons", "Hall_density_1e22_per_cm3": 0.0369, "Hall_density_per_atom": 0.0052, "Hall_mobility_for_each_nm_of_path_cm2_V_s": 13.7}, "HSE06": {"sign": "as of electrons", "Hall_density_1e22_per_cm3": 0.0449, "Hall_density_per_atom": 0.00632, "Hall_mobility_for_each_nm_of_path_cm2_V_s": 13.0}, "r²SCAN with spin–orbit coupling": {"sign": "as of electrons", "Hall_density_1e22_per_cm3": 0.0754, "Hall_density_per_atom": 0.0106, "Hall_mobility_for_each_nm_of_path_cm2_V_s": 10.2}}, "by_band_in_r²SCAN_for_equal_paths": {"about": "The bands near the Fermi level, upwards in energy, but for those with next to no part. Two that a screw axis sticks together on a face of the zone count as one.", "bands": [{"percent_of_the_conductivity": 38.5, "part_of_the_mean_Hall_coefficient_1e-10_m3_C": 12.4}, {"percent_of_the_conductivity": 61.5, "part_of_the_mean_Hall_coefficient_1e-10_m3_C": -102.0}]}, "magnetoresistance": {"about": "The rise of the resistivity in a field, in % and to no finer than 0.001, for equal paths. It depends only on the field times the path. A mean is over fields and currents along x, y and z. These values have no lab check.", "transverse_mean": {"r²SCAN": {"100 T nm": 2.3, "1000 T nm": 100.0}, "PBEsol": {"100 T nm": 1.3, "1000 T nm": 63.0}, "LAK": {"100 T nm": 3.0, "1000 T nm": 140.0}, "HSE06": {"100 T nm": 2.7, "1000 T nm": 130.0}, "r²SCAN with spin–orbit coupling": {"100 T nm": 2.2, "1000 T nm": 100.0}}, "longitudinal_mean": {"r²SCAN": {"100 T nm": 1.4, "1000 T nm": 16.0}, "PBEsol": {"100 T nm": 1.2, "1000 T nm": 31.0}, "LAK": {"100 T nm": 1.0, "1000 T nm": 8.9}, "HSE06": {"100 T nm": 1.1, "1000 T nm": 11.0}, "r²SCAN with spin–orbit coupling": {"100 T nm": 1.4, "1000 T nm": 18.0}}, "in_r²SCAN_at_100_T_nm": {"field along x": {"current along x": 0.24, "current along y": 0.81, "current along z": 1.9}, "field along y": {"current along x": 0.81, "current along y": 0.24, "current along z": 1.9}, "field along z": {"current along x": 4.2, "current along y": 4.2, "current along z": 3.6}}}, "Fermi_surface": {"r²SCAN": {"rho_lambda_1e-16_ohm_m2": {"along a": 58.0, "along c": 654.0, "mean": 83.2}, "mean_speed_1e5_m_s": 5.06, "ballistic_conductance_1e15_S_m2": {"(001)": 0.0243, "(100)": 0.109, "(110)": 0.114, "(101)": 0.105, "(111)": 0.112}}, "PBEsol": {"rho_lambda_1e-16_ohm_m2": {"along a": 36.8, "along c": 535.0, "mean": 53.3}, "mean_speed_1e5_m_s": 6.5, "ballistic_conductance_1e15_S_m2": {"(001)": 0.0372, "(100)": 0.172, "(110)": 0.178, "(101)": 0.165, "(111)": 0.174}}, "LAK": {"rho_lambda_1e-16_ohm_m2": {"along a": 86.8, "along c": 768.0, "mean": 123.0}, "mean_speed_1e5_m_s": 4.13, "ballistic_conductance_1e15_S_m2": {"(001)": 0.0177, "(100)": 0.0734, "(110)": 0.0766, "(101)": 0.0703, "(111)": 0.0749}}, "HSE06": {"rho_lambda_1e-16_ohm_m2": {"along a": 74.7, "along c": 737.0, "mean": 107.0}, "mean_speed_1e5_m_s": 4.84, "ballistic_conductance_1e15_S_m2": {"(001)": 0.0196, "(100)": 0.085, "(110)": 0.0889, "(101)": 0.0814, "(111)": 0.0869}}, "r²SCAN with spin–orbit coupling": {"rho_lambda_1e-16_ohm_m2": {"along a": 56.5, "along c": 655.0, "mean": 81.2}, "mean_speed_1e5_m_s": 5.12, "ballistic_conductance_1e15_S_m2": {"(001)": 0.0246, "(100)": 0.112, "(110)": 0.117, "(101)": 0.107, "(111)": 0.115}}}, "at_0_K": {"Hall_coefficient_1e-10_m3_C": {"r²SCAN": {"equal_mean_free_paths": {"field along a": -114.0, "field along c": -24.2, "mean": -84.2}, "equal_relaxation_times": {"field along a": -107.0, "field along c": -12.6, "mean": -75.4}}, "PBEsol": {"equal_mean_free_paths": {"field along a": -30.2, "field along c": -12.0, "mean": -24.1}, "equal_relaxation_times": {"field along a": -28.8, "field along c": -9.87, "mean": -22.5}}, "LAK": {"equal_mean_free_paths": {"field along a": -264.0, "field along c": -3.24, "mean": -177.0}, "equal_relaxation_times": {"field along a": -237.0, "field along c": -26.3, "mean": -167.0}}, "HSE06": {"equal_mean_free_paths": {"field along a": -219.0, "field along c": -11.6, "mean": -150.0}, "equal_relaxation_times": {"field along a": -173.0, "field along c": -6.64, "mean": -118.0}}, "r²SCAN with spin–orbit coupling": {"equal_mean_free_paths": {"field along a": -101.0, "field along c": -23.7, "mean": -75.3}, "equal_relaxation_times": {"field along a": -99.5, "field along c": -12.7, "mean": -70.6}}}, "largest_change_of_a_component_with_finer_meshes_and_sheets_in_r²SCAN": {"equal_mean_free_paths": {"1e-10_m3_C": 0.056, "percent_of_the_largest_component": 0.0}, "equal_relaxation_times": {"1e-10_m3_C": 0.026, "percent_of_the_largest_component": 0.0}}}, "copper_calculated_likewise": {"Hall_coefficient_at_295_K_1e-10_m3_C": {"with_the_phonons'_scattering": {"r²SCAN": -0.399, "PBEsol": -0.389, "RPBE": -0.477}, "equal_mean_free_paths": {"r²SCAN": -0.357, "PBEsol": -0.358, "LAK": -0.35, "HSE06": -0.375}, "equal_relaxation_times": {"r²SCAN": -0.452, "PBEsol": -0.453, "LAK": -0.444, "HSE06": -0.472}}, "transverse_magnetoresistance_at_100_T_nm_percent": {"r²SCAN": 0.027, "PBEsol": 0.027, "LAK": 0.027, "HSE06": 0.028}}, "structure_in_r²SCAN": {"conventional_cell": {"lengths_A": [3.5377, 3.5377, 11.2549], "angles_deg": [90.0, 90.0, 90.0]}, "primitive_vectors_A": [[-1.7689, 1.7689, 5.6275], [1.7689, -1.7689, 5.6275], [1.7689, 1.7689, -5.6275]], "fractional_sites": [["Na", 0.36, 0.36, 0.0], ["Na", 0.64, 0.64, 0.0], ["Pd", 0.0, 0.0, 0.0], ["H", 0.1497, 0.1497, 0.0], ["H", 0.8503, 0.8503, 0.0]]}, "notes_on_the_results": {"doubts": ["In r²SCAN its ρλ differs 11-fold between directions, so a polycrystal's Hall coefficient can lie far from this mean."]}, "run_times": ["r²SCAN relaxation of the crystal, with a search for lower electronic states, in our DFT code (5 atoms): 286 s on 32 vCPUs (Intel Xeon).", "r²SCAN Fermi sheets at 295 K, with their orbits in a magnetic field, in our DFT code (5 atoms): 27 s on 16 vCPUs (AMD EPYC).", "r²SCAN Fermi sheets at 0 K, with their orbits in a magnetic field, in our DFT code, 2 runs (5 atoms): 19 to 70 s each on 16 vCPUs (AMD EPYC, Intel Xeon).", "PBEsol Fermi sheets at 295 K, with their orbits in a magnetic field, in our DFT code (5 atoms): 24 s on 16 vCPUs (AMD EPYC).", "PBEsol Fermi sheets at 0 K, with their orbits in a magnetic field, in our DFT code (5 atoms): 17 s on 16 vCPUs (Intel Xeon).", "LAK Fermi sheets at 295 K, with their orbits in a magnetic field, in our DFT code (5 atoms): 61 s on 16 vCPUs (Intel Xeon).", "LAK Fermi sheets at 0 K, with their orbits in a magnetic field, in our DFT code (5 atoms): 26 s on 16 vCPUs (AMD EPYC).", "HSE06 Fermi sheets at 295 K, with their orbits in a magnetic field, in our DFT code (5 atoms): 62 s on 16 vCPUs (AMD EPYC).", "HSE06 Fermi sheets at 0 K, with their orbits in a magnetic field, in our DFT code (5 atoms): 43 s on 16 vCPUs (AMD EPYC).", "r²SCAN with spin–orbit coupling Fermi sheets at 295 K, with their orbits in a magnetic field, in our DFT code (5 atoms): 42 s on 16 vCPUs (AMD EPYC).", "r²SCAN with spin–orbit coupling Fermi sheets at 0 K, with their orbits in a magnetic field, in our DFT code (5 atoms): 97 s on 16 vCPUs (Intel Xeon).", "r²SCAN Fermi sheets at 295 K, for the sum over their triangles, in our DFT code (5 atoms): 66 s on 16 vCPUs (Intel Xeon).", "PBEsol Fermi sheets at 295 K, for the sum over their triangles, in our DFT code (5 atoms): 36 s on 16 vCPUs (AMD EPYC).", "LAK Fermi sheets at 295 K, for the sum over their triangles, in our DFT code (5 atoms): 122 s on 16 vCPUs (Intel Xeon).", "HSE06 Fermi sheets at 295 K, for the sum over their triangles, in our DFT code (5 atoms): 524 s on 16 vCPUs (Intel Xeon).", "r²SCAN with spin–orbit coupling Fermi sheets at 295 K, for the sum over their triangles, in our DFT code (5 atoms): 316 s on 16 vCPUs (Intel Xeon).", "r²SCAN Fermi sheets at 0 K, for the sum over their triangles, in our DFT code (5 atoms): 27 s on 16 vCPUs (AMD EPYC)."]}